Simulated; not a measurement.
{"formula": "Ta2W3", "space_group": "P4/mmm", "property": "optical response and colour of a metal", "method": {"name": "r²SCAN", "program": "dft", "known_error": "In our tests on 21 metals, its reflectance near 633 nm missed the measured one by 4 percentage points in the median, but by 19 to 28 in copper, TiN and AuAl₂, and in an earlier test by 38 in VN."}, "notes": ["The spectrum is that of independent particles, without local fields or spin–orbit coupling. The free electrons' damping isn't calculated, but taken as 0.1 eV. The transitions between bands are smeared by 0.1 eV, and their lifetimes, which would smooth peaks and dips, are left out.", "A reflectance is a flat surface's at normal incidence, and the colour is that of its mirror reflection in daylight. They and ε are means over polarisations. The film is free-standing and has that mean ε, and the sunlight is AM1.5G. The sphere is far smaller than the wavelength, and a value for a range is a mean over photon energy.", "The lowest plasmon is taken as the first energy at which ε₁ rises through zero with an ε₂ under 2, or under 5 if that zero is sharp."], "caution": "The crystal's structure or ground state is in some doubt; see the notes after the results.", "values": {"unscreened_plasma_energy_of_free_electrons_eV": 7.17, "least_unscreened_plasma_energy_over_polarisations_eV": 6.55, "polarisation_of_plasmon_and_onset": "across c", "lowest_plasmon_eV": null, "interband_onset_eV": null, "reflectance_percent": {"450 nm": 50, "550 nm": 51, "633 nm": 57, "650 nm": 58}, "permittivity_at_633_nm": {"ε1": -3.6, "ε2": 19}, "interband_ε2": {"0.5 eV": 41, "0.75 eV": 29, "1 eV": 24, "1.25 eV": 25, "1.5 eV": 27, "2 eV": 18, "3 eV": 18, "5 eV": 21}, "plasmonic_quality_−ε1/ε2_at_633_nm": 0.19, "colour_CIELAB": {"L*": 77, "a*": 3, "b*": 2, "C*": 4}, "sunlight_absorbed_by_an_opaque_piece_percent": 36, "daylight_through_a_10_nm_film_percent": 24, "width_of_hyperbolic_range_eV": 0.0, "absorption_of_a_small_sphere_in_water_um2_per_um3": {"400 to 700 nm": 13, "700 to 1350 nm": 4.6}, "mean_interband_ε2_from_800_to_2500_nm": 27}, "structure": {"cell": {"a": 3.213, "c": 16.07}, "sites": [["Ta", "2g", 0, 0, 0.1986], ["Ta", "2g", 0, 0, 0.3994], ["W", "1a", 0, 0, 0], ["W", "1d", 0.5, 0.5, 0.5], ["W", "2h", 0.5, 0.5, 0.0967], ["W", "2h", 0.5, 0.5, 0.2984]], "relaxed_in": "r²SCAN", "starting_structure": "a calculated one from the Alexandria database"}, "ground_state": {"method": "r²SCAN", "program": "dft", "energy_above_hull_meV_per_atom": 16, "magnetic_order": "none"}, "notes_on_the_results": {"notes": ["The free electrons' plasma energy is 7.17 eV (7.5 across c and 6.6 along c). The plasmon is given for light polarised across c, where the crystal conducts best. That polarisation's ε₁ first rises through zero at 2.19 eV, but with an ε₂ of 18 that is too damped to count as a plasmon. That polarisation has no plasmon up to 24 eV.", "Up to 8 eV, the mean ε₂ of the transitions between bands has a local peak of 23 at 5.2 eV. For light polarised across c, the ε₂ of the transitions between bands is already over 1 at 0.3 eV, the lowest energy that is looked at, so no onset is given.", "The absorption of a small sphere of it in water has no strong, clear peak between 0.5 and 5 eV. The sphere's plasmon needs ε₁ near −3.5 and a small ε₂.", "The remaining notes are on the crystal's structure and ground state.", "The crystal lies 16 meV per atom above another structure of this formula, one from our own calculations in space group I4/mmm."]}, "run_times": {"this_property": ["r²SCAN single point with independent-particle optics (10 atoms, 392 k-points, 100 empty bands): 31 min on 4 vCPUs (AMD EPYC)."]}}